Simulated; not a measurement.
{"material": "amorphous AlScO₃ on GaN", "family": "amorphous insulators on GaN and silicon carbide", "design": {"channel": "GaN", "host": "Sc", "guest": "Al", "share": 0.5, "nitrogen": 0}, "what": "one periodic stack of amorphous AlScO₃ and GaN(0001), with two interfaces", "formula": "Al24Ga120Sc24H18N120O81", "method": "Quenched from the melt with the learned potential PET-MAD, and partly relaxed in r²SCAN with the channel's inner planes held. The barriers use this stack's line-up, HSE06 edges for the channel, and dielectric-dependent PBE0 edges for the vibrating glass. The channel is two mirrored halves, whose backs are capped with hydrogen and face each other across a gap.", "check_against_measurements": {"summary": "Barriers for holes were compared with 18 photoemission values from three groups, mostly of simple oxides on GaN. A change of insulator within one group's values was 0.63 eV off, against 1.03 eV for predicting no change, but among the metal oxides alone it was hardly better than predicting no change. Barriers for electrons failed the same check (1.6 eV off, no better than no change), and oxynitrides, the interface's own dipole and the other properties are unchecked.", "properties": {"barrier for holes": {"bar": "missed, with an error in a change of 0.63 eV, where 0.5 was allowed and predicting no change gives 1.03", "least_change_taken_as_resolved": "0.65 eV"}}, "failed": {"barrier for electrons": "an error in a change of 1.63 eV, against a bar of 0.50 and 1.60 for predicting no change"}}, "known_limit": "Against 12 measured cases on GaN and SiC, ten of this method's conduction edges were within about 0.8 eV, as often high as low. MgO's was about 3 eV too low, and that of an oxide of Al and Ti 1.5 eV too high. So a change in the barrier for electrons between insulators was no better than predicting none.", "caveats": ["By our own rule, a cell is partly crystallised if its cations' strongest Bragg peak is over half a perfect crystal's. Glassy ones have 0.15 to 0.4 of it, and some lie between.", "The hybrid's gaps of these glasses can miss those of real films by about 2 eV either way. Silica's is 9.9 eV against a measured 8.9 (Afanas'ev and Stesmans, 2000), and MgO's barriers on GaN are 2.3 eV for holes and 0.1 for electrons, against a measured 1.2 and 2.8 (Supardan and colleagues, 2019)."], "against_photoemission": "This very pair wasn't compared. In the check's Al₂O₃ on GaN, the insulator's conduction edge over the channel's valence edge is 0.13 eV above the median of 3 series of measurements (whose values span 0.8 eV), and the barrier for holes is within 0.1 eV of the median of 2 series of measurements (whose values span 0.8 eV). In the check's Al₀.₆₄Ti₀.₃₆O₁.₆₈ on GaN, the insulator's conduction edge over the channel's valence edge is 1.55 eV above one group's measured value, and the barrier for holes is 0.66 eV above one group's measured value. This design may miss by another amount.", "quench_ps": 13.8, "partly_crystallised": false, "strongest_bragg_peak_of_the_cations": 0.235, "barriers_ev": {"electrons": 2.207, "holes": 1.171}, "r2scan_gap_at_one_k_point_ev": 2.391, "largest_force_left_ev_angstrom": 0.049, "structure_from_learned_potential": {"lattice_angstrom": [[9.567, 5.524, 0.0], [-9.567, 5.524, 0.0], [0.0, 0.0, 46.191]], "sites_fractional": [["Ga", 0.0055, 0.5003, 0.6063], ["Ga", 0.1727, 0.8311, 0.6063], ["Ga", 0.0097, 0.001, 0.6073], ["Ga", 0.176, 0.331, 0.6071], ["Ga", 0.34, 0.6654, 0.6089], ["Ga", 0.3379, 0.1625, 0.6079], ["Ga", 0.502, 0.4979, 0.6072], ["Ga", 0.6711, 0.8337, 0.6094], ["Ga", 0.5041, 0.0003, 0.6083], ["Ga", 0.6711, 0.3304, 0.6058], ["Ga", 0.838, 0.6615, 0.6074], ["Ga", 0.8391, 0.1639, 0.6068], ["N", 0.1734, 0.6642, 0.5931], ["N", 0.3391, 0.9988, 0.5929], ["N", 0.1742, 0.1662, 0.5928], ["N", 0.3383, 0.5, 0.5935], ["N", 0.5045, 0.8335, 0.5947], ["N", 0.5028, 0.3311, 0.5936], ["N", 0.671, 0.6664, 0.5948], ["N", 0.8389, 0.9973, 0.5938], ["N", 0.6717, 0.1637, 0.5935], ["N", 0.838, 0.4964, 0.5923], ["N", 0.0033, 0.8299, 0.5942], ["N", 0.0071, 0.3322, 0.5941], ["Ga", 0.168, 0.6664, 0.5512], ["Ga", 0.3345, 0.0003, 0.5511], ["Ga", 0.1677, 0.1666, 0.551], ["Ga", 0.3339, 0.5003, 0.5513], ["Ga", 0.5005, 0.8334, 0.552], ["Ga", 0.4997, 0.3327, 0.5513], ["Ga", 0.6673, 0.6671, 0.5519], ["Ga", 0.8337, 0.9991, 0.5515], ["Ga", 0.6669, 0.1657, 0.5512], ["Ga", 0.8339, 0.4996, 0.5506], ["Ga", 0.0003, 0.8328, 0.5515], ["Ga", 0.001, 0.3332, 0.5514], ["N", 0.0, 0.5, 0.5373], ["N", 0.1667, 0.8333, 0.5373], ["N", 0.0, 0.0, 0.5373], ["N", 0.1667, 0.3333, 0.5373], ["N", 0.3333, 0.6667, 0.5373], ["N", 0.3333, 0.1667, 0.5373], ["N", 0.5, 0.5, 0.5373], ["N", 0.6667, 0.8333, 0.5373], ["N", 0.5, 0.0, 0.5373], ["N", 0.6667, 0.3333, 0.5373], ["N", 0.8333, 0.6667, 0.5373], ["N", 0.8333, 0.1667, 0.5373], ["Ga", 0.0, 0.5, 0.495], ["Ga", 0.1667, 0.8333, 0.495], ["Ga", 0.0, 0.0, 0.495], ["Ga", 0.1667, 0.3333, 0.495], ["Ga", 0.3333, 0.6667, 0.495], ["Ga", 0.3333, 0.1667, 0.495], ["Ga", 0.5, 0.5, 0.495], ["Ga", 0.6667, 0.8333, 0.495], ["Ga", 0.5, 0.0, 0.495], ["Ga", 0.6667, 0.3333, 0.495], ["Ga", 0.8333, 0.6667, 0.495], ["Ga", 0.8333, 0.1667, 0.495], ["N", 0.1667, 0.6667, 0.4811], ["N", 0.3333, 1.0, 0.4811], ["N", 0.1667, 0.1667, 0.4811], ["N", 0.3333, 0.5, 0.4811], ["N", 0.5, 0.8333, 0.4811], ["N", 0.5, 0.3333, 0.4811], ["N", 0.6667, 0.6667, 0.4811], ["N", 0.8333, 1.0, 0.4811], ["N", 0.6667, 0.1667, 0.4811], ["N", 0.8333, 0.5, 0.4811], ["N", 0.0, 0.8333, 0.4811], ["N", 1.0, 0.3333, 0.4811], ["Ga", 0.1667, 0.6667, 0.4387], ["Ga", 0.3333, 1.0, 0.4387], ["Ga", 0.1667, 0.1667, 0.4387], ["Ga", 0.3333, 0.5, 0.4387], ["Ga", 0.5, 0.8333, 0.4387], ["Ga", 0.5, 0.3333, 0.4387], ["Ga", 0.6667, 0.6667, 0.4387], ["Ga", 0.8333, 1.0, 0.4387], ["Ga", 0.6667, 0.1667, 0.4387], ["Ga", 0.8333, 0.5, 0.4387], ["Ga", 0.0, 0.8333, 0.4387], ["Ga", 1.0, 0.3333, 0.4387], ["N", 0.0, 0.5, 0.4249], ["N", 0.1667, 0.8333, 0.4249], ["N", 0.0, 0.0, 0.4249], ["N", 0.1667, 0.3333, 0.4249], ["N", 0.3333, 0.6667, 0.4249], ["N", 0.3333, 0.1667, 0.4249], ["N", 0.5, 0.5, 0.4249], ["N", 0.6667, 0.8333, 0.4249], ["N", 0.5, 0.0, 0.4249], ["N", 0.6667, 0.3333, 0.4249], ["N", 0.8333, 0.6667, 0.4249], ["N", 0.8333, 0.1667, 0.4249], ["Ga", 0.0, 0.5, 0.3825], ["Ga", 0.1667, 0.8333, 0.3825], ["Ga", 0.0, 0.0, 0.3825], ["Ga", 0.1667, 0.3333, 0.3825], ["Ga", 0.3333, 0.6667, 0.3825], ["Ga", 0.3333, 0.1667, 0.3825], ["Ga", 0.5, 0.5, 0.3825], ["Ga", 0.6667, 0.8333, 0.3825], ["Ga", 0.5, 0.0, 0.3825], ["Ga", 0.6667, 0.3333, 0.3825], ["Ga", 0.8333, 0.6667, 0.3825], ["Ga", 0.8333, 0.1667, 0.3825], ["N", 0.1667, 0.6667, 0.3687], ["N", 0.3333, 1.0, 0.3687], ["N", 0.1667, 0.1667, 0.3687], ["N", 0.3333, 0.5, 0.3687], ["N", 0.5, 0.8333, 0.3687], ["N", 0.5, 0.3333, 0.3687], ["N", 0.6667, 0.6667, 0.3687], ["N", 0.8333, 1.0, 0.3687], ["N", 0.6667, 0.1667, 0.3687], ["N", 0.8333, 0.5, 0.3687], ["N", 0.0, 0.8333, 0.3687], ["N", 1.0, 0.3333, 0.3687], ["H", 0.3333, 1.0, 0.3466], ["H", 0.1667, 0.1667, 0.3466], ["H", 0.3333, 0.5, 0.3466], ["H", 0.5, 0.8333, 0.3466], ["H", 0.6667, 0.6667, 0.3466], ["H", 0.6667, 0.1667, 0.3466], ["H", 0.8333, 0.5, 0.3466], ["H", 0.0, 0.8333, 0.3466], ["H", 1.0, 0.3333, 0.3466], ["Ga", 0.9977, 0.4976, 0.9994], ["Ga", 0.1603, 0.8304, 0.0005], ["Ga", 0.0033, 0.0027, 0.0003], ["Ga", 0.1633, 0.3317, 0.9994], ["Ga", 0.3337, 0.669, 0.0017], ["Ga", 0.3355, 0.1713, 0.0021], ["Ga", 0.4994, 0.5033, 0.9985], ["Ga", 0.666, 0.8413, 0.9996], ["Ga", 0.4939, 0.001, 0.0026], ["Ga", 0.666, 0.3311, 0.999], ["Ga", 0.8274, 0.6666, 0.0003], ["Ga", 0.8318, 0.172, 0.9993], ["N", 0.1638, 0.6646, 0.0138], ["N", 0.3255, 0.9981, 0.0145], ["N", 0.1664, 0.1682, 0.0147], ["N", 0.3313, 0.4988, 0.0131], ["N", 0.499, 0.8358, 0.015], ["N", 0.5044, 0.3399, 0.0137], ["N", 0.6631, 0.6721, 0.0135], ["N", 0.8357, 0.0052, 0.0123], ["N", 0.665, 0.1676, 0.0148], ["N", 0.832, 0.5004, 0.013], ["N", 0.9951, 0.8327, 0.0144], ["N", 0.9983, 0.3331, 0.0139], ["Ga", 0.166, 0.6661, 0.0562], ["Ga", 0.3319, 0.9994, 0.0567], ["Ga", 0.1664, 0.1669, 0.0565], ["Ga", 0.3333, 0.4992, 0.0558], ["Ga", 0.5003, 0.8336, 0.0568], ["Ga", 0.5017, 0.3351, 0.0561], ["Ga", 0.6661, 0.6674, 0.0559], ["Ga", 0.8338, 0.0009, 0.0556], ["Ga", 0.6672, 0.1676, 0.0565], ["Ga", 0.8333, 0.5, 0.0557], ["Ga", 0.9994, 0.8333, 0.0563], ["Ga", 0.9999, 0.3332, 0.0561], ["N", 0.0, 0.5, 0.0701], ["N", 0.1667, 0.8333, 0.0701], ["N", 0.0, 0.0, 0.0701], ["N", 0.1667, 0.3333, 0.0701], ["N", 0.3333, 0.6667, 0.0701], ["N", 0.3333, 0.1667, 0.0701], ["N", 0.5, 0.5, 0.0701], ["N", 0.6667, 0.8333, 0.0701], ["N", 0.5, 0.0, 0.0701], ["N", 0.6667, 0.3333, 0.0701], ["N", 0.8333, 0.6667, 0.0701], ["N", 0.8333, 0.1667, 0.0701], ["Ga", 0.0, 0.5, 0.1125], ["Ga", 0.1667, 0.8333, 0.1125], ["Ga", 0.0, 0.0, 0.1125], ["Ga", 0.1667, 0.3333, 0.1125], ["Ga", 0.3333, 0.6667, 0.1125], ["Ga", 0.3333, 0.1667, 0.1125], ["Ga", 0.5, 0.5, 0.1125], ["Ga", 0.6667, 0.8333, 0.1125], ["Ga", 0.5, 0.0, 0.1125], ["Ga", 0.6667, 0.3333, 0.1125], ["Ga", 0.8333, 0.6667, 0.1125], ["Ga", 0.8333, 0.1667, 0.1125], ["N", 0.1667, 0.6667, 0.1263], ["N", 0.3333, 1.0, 0.1263], ["N", 0.1667, 0.1667, 0.1263], ["N", 0.3333, 0.5, 0.1263], ["N", 0.5, 0.8333, 0.1263], ["N", 0.5, 0.3333, 0.1263], ["N", 0.6667, 0.6667, 0.1263], ["N", 0.8333, 1.0, 0.1263], ["N", 0.6667, 0.1667, 0.1263], ["N", 0.8333, 0.5, 0.1263], ["N", 0.0, 0.8333, 0.1263], ["N", 1.0, 0.3333, 0.1263], ["Ga", 0.1667, 0.6667, 0.1687], ["Ga", 0.3333, 1.0, 0.1687], ["Ga", 0.1667, 0.1667, 0.1687], ["Ga", 0.3333, 0.5, 0.1687], ["Ga", 0.5, 0.8333, 0.1687], ["Ga", 0.5, 0.3333, 0.1687], ["Ga", 0.6667, 0.6667, 0.1687], ["Ga", 0.8333, 1.0, 0.1687], ["Ga", 0.6667, 0.1667, 0.1687], ["Ga", 0.8333, 0.5, 0.1687], ["Ga", 0.0, 0.8333, 0.1687], ["Ga", 1.0, 0.3333, 0.1687], ["N", 0.0, 0.5, 0.1825], ["N", 0.1667, 0.8333, 0.1825], ["N", 0.0, 0.0, 0.1825], ["N", 0.1667, 0.3333, 0.1825], ["N", 0.3333, 0.6667, 0.1825], ["N", 0.3333, 0.1667, 0.1825], ["N", 0.5, 0.5, 0.1825], ["N", 0.6667, 0.8333, 0.1825], ["N", 0.5, 0.0, 0.1825], ["N", 0.6667, 0.3333, 0.1825], ["N", 0.8333, 0.6667, 0.1825], ["N", 0.8333, 0.1667, 0.1825], ["Ga", 0.0, 0.5, 0.2249], ["Ga", 0.1667, 0.8333, 0.2249], ["Ga", 0.0, 0.0, 0.2249], ["Ga", 0.1667, 0.3333, 0.2249], ["Ga", 0.3333, 0.6667, 0.2249], ["Ga", 0.3333, 0.1667, 0.2249], ["Ga", 0.5, 0.5, 0.2249], ["Ga", 0.6667, 0.8333, 0.2249], ["Ga", 0.5, 0.0, 0.2249], ["Ga", 0.6667, 0.3333, 0.2249], ["Ga", 0.8333, 0.6667, 0.2249], ["Ga", 0.8333, 0.1667, 0.2249], ["N", 0.1667, 0.6667, 0.2388], ["N", 0.3333, 1.0, 0.2388], ["N", 0.1667, 0.1667, 0.2388], ["N", 0.3333, 0.5, 0.2388], ["N", 0.5, 0.8333, 0.2388], ["N", 0.5, 0.3333, 0.2388], ["N", 0.6667, 0.6667, 0.2388], ["N", 0.8333, 1.0, 0.2388], ["N", 0.6667, 0.1667, 0.2388], ["N", 0.8333, 0.5, 0.2388], ["N", 0.0, 0.8333, 0.2388], ["N", 1.0, 0.3333, 0.2388], ["H", 0.3333, 1.0, 0.2608], ["H", 0.1667, 0.1667, 0.2608], ["H", 0.3333, 0.5, 0.2608], ["H", 0.5, 0.8333, 0.2608], ["H", 0.6667, 0.6667, 0.2608], ["H", 0.6667, 0.1667, 0.2608], ["H", 0.8333, 0.5, 0.2608], ["H", 0.0, 0.8333, 0.2608], ["H", 1.0, 0.3333, 0.2608], ["O", 0.7964, 0.5396, 0.7959], ["Sc", 0.5248, 0.8345, 0.6802], ["Al", 0.8918, 0.5302, 0.6716], ["O", 0.3527, 0.6544, 0.6492], ["Al", 0.0543, 0.8348, 0.7017], ["Al", 0.1887, 0.1477, 0.9439], ["O", 0.3167, 0.283, 0.696], ["O", 0.5732, 0.2064, 0.7034], ["O", 0.3061, 0.0478, 0.8095], ["Al", 0.1166, 0.3485, 0.9254], ["Sc", 0.6186, 0.9838, 0.8746], ["O", 0.0685, 0.6106, 0.807], ["O", 0.6483, 0.8744, 0.9593], ["O", 0.8463, 0.1698, 0.6473], ["O", 0.5165, 0.0371, 0.8473], ["O", 0.9796, 0.8085, 0.9096], ["O", 0.5405, 0.8441, 0.7376], ["O", 0.5042, 0.4838, 0.6478], ["O", 0.7163, 0.4469, 0.8582], ["Sc", 0.1971, 0.9737, 0.772], ["Al", 0.3417, 0.0019, 0.8446], ["O", 0.2618, 0.8137, 0.8426], ["Sc", 0.1738, 0.6253, 0.8718], ["Al", 0.1882, 0.1483, 0.6696], ["O", 0.3463, 0.1921, 0.9628], ["O", 0.2206, 0.4685, 0.7956], ["O", 0.8666, 0.3659, 0.6901], ["Sc", 0.504, 0.6941, 0.9395], ["Sc", 0.2646, 0.4183, 0.8364], ["O", 0.795, 0.1408, 0.8559], ["Sc", 0.5333, 0.6517, 0.87], ["O", 0.1104, 0.2497, 0.8584], ["O", 0.1881, 0.9824, 0.8644], ["O", 0.2, 0.5232, 0.9122], ["Al", 0.5453, 0.3745, 0.8726], ["O", 0.2195, 0.1397, 0.7508], ["Sc", 0.876, 0.4707, 0.8301], ["O", 0.1179, 0.79, 0.9613], ["O", 0.4968, 0.0202, 0.9634], ["O", 0.8214, 0.6794, 0.9602], ["Al", 0.8635, 0.836, 0.7334], ["O", 0.1913, 0.3259, 0.6476], ["Sc", 0.0217, 0.3264, 0.6677], ["Sc", 0.3529, 0.4746, 0.6779], ["Al", 0.1547, 0.8938, 0.8977], ["O", 0.8267, 0.4428, 0.7456], ["O", 0.9914, 0.668, 0.8562], ["Al", 0.9588, 0.2676, 0.8701], ["O", 0.5353, 0.7762, 0.901], ["O", 0.5051, 0.0205, 0.6492], ["O", 0.0388, 0.1625, 0.6904], ["O", 0.822, 0.3183, 0.8006], ["O", 0.6583, 0.598, 0.897], ["O", 0.2543, 0.0527, 0.9175], ["O", 0.5216, 0.5349, 0.9583], ["Sc", 0.8598, 0.9849, 0.671], ["Sc", 0.7507, 0.0528, 0.7406], ["O", 0.037, 0.9935, 0.96], ["Al", 0.7041, 0.3732, 0.7786], ["O", 0.4137, 0.4281, 0.8672], ["O", 0.1622, 0.4802, 0.6947], ["O", 0.5231, 0.3153, 0.9092], ["Al", 0.3266, 0.9751, 0.665], ["Al", 0.4609, 0.9063, 0.7626], ["O", 0.3308, 0.6174, 0.8516], ["O", 0.725, 0.4989, 0.6931], ["O", 0.7109, 0.0247, 0.6961], ["Al", 0.5393, 0.6781, 0.7343], ["Sc", 0.0776, 0.183, 0.7327], ["O", 0.3524, 0.8503, 0.6887], ["O", 0.2088, 0.9966, 0.6924], ["Al", 0.4178, 0.2285, 0.8143], ["O", 0.4188, 0.2117, 0.8535], ["Al", 0.0988, 0.7642, 0.8271], ["O", 0.5893, 0.8307, 0.8449], ["Al", 0.6496, 0.4776, 0.6591], ["Al", 0.4447, 0.7334, 0.822], ["O", 0.6681, 0.3336, 0.6462], ["Al", 0.8506, 0.3487, 0.9374], ["Sc", 0.6552, 0.4862, 0.9356], ["O", 0.4846, 0.6034, 0.8125], ["O", 0.6039, 0.0721, 0.9131], ["Sc", 0.202, 0.6716, 0.6718], ["O", 0.0278, 0.6662, 0.6927], ["O", 0.9059, 0.8571, 0.6957], ["O", 0.1153, 0.6069, 0.7529], ["O", 0.1471, 0.2933, 0.9605], ["O", 0.5639, 0.3309, 0.7495], ["O", 0.0164, 0.8185, 0.7408], ["O", 0.4072, 0.5273, 0.7497], ["Al", 0.1974, 0.606, 0.785], ["O", 0.0024, 0.4728, 0.9591], ["O", 0.6731, 0.3303, 0.9584], ["Sc", 0.1714, 0.6526, 0.9399], ["O", 0.3174, 0.1264, 0.6473], ["O", 0.8193, 0.6105, 0.6461], ["O", 0.3412, 0.6831, 0.9615], ["O", 0.4973, 0.6537, 0.6966], ["O", 0.3689, 0.7667, 0.7899], ["O", 0.3611, 0.9841, 0.7513], ["Sc", 0.6733, 0.1403, 0.8157], ["Sc", 0.8445, 0.6114, 0.8865], ["O", 0.9453, 0.2546, 0.7402], ["O", 0.0489, 0.8262, 0.7974], ["Sc", 0.6807, 0.178, 0.6717], ["O", 0.8339, 0.4815, 0.9168], ["O", 0.704, 0.7085, 0.7433], ["O", 0.2045, 0.7674, 0.9036], ["O", 0.8993, 0.0027, 0.7447], ["O", 0.8023, 0.1793, 0.9592], ["O", 0.0172, 0.4374, 0.8565], ["Sc", 0.0004, 0.4447, 0.727], ["Al", 0.6845, 0.3746, 0.7202], ["O", 0.1986, 0.8259, 0.6452], ["Sc", 0.9592, 0.6474, 0.7708], ["Sc", 0.4636, 0.1443, 0.9333], ["Al", 0.3881, 0.4835, 0.785], ["O", 0.0298, 0.0241, 0.6466], ["O", 0.6289, 0.0371, 0.7768], ["Sc", 0.3912, 0.1788, 0.726], ["Sc", 0.2393, 0.187, 0.877], ["Al", 0.9812, 0.817, 0.9474], ["O", 0.9453, 0.2894, 0.9101], ["Al", 0.6459, 0.0288, 0.9467], ["O", 0.0154, 0.5069, 0.6469], ["O", 0.6793, 0.8561, 0.6491], ["O", 0.1724, 0.232, 0.9126], ["O", 0.5776, 0.2553, 0.8037], ["O", 0.3479, 0.3314, 0.8053]]}, "structure_after_r2scan": {"lattice_angstrom": [[9.567, 5.524, 0.0], [-9.567, 5.524, 0.0], [0.0, 0.0, 46.191]], "sites_fractional": [["Ga", 0.0031, 0.5006, 0.6064], ["Ga", 0.1701, 0.831, 0.6062], ["Ga", 0.0071, 0.0015, 0.6073], ["Ga", 0.1733, 0.3311, 0.6073], ["Ga", 0.3371, 0.6655, 0.6087], ["Ga", 0.3352, 0.1624, 0.6079], ["Ga", 0.4992, 0.4981, 0.6072], ["Ga", 0.669, 0.8339, 0.6089], ["Ga", 0.5014, 0.0004, 0.6082], ["Ga", 0.6688, 0.3309, 0.606], ["Ga", 0.8353, 0.6614, 0.6073], ["Ga", 0.8365, 0.1642, 0.6071], ["N", 0.171, 0.6643, 0.5931], ["N", 0.3368, 0.9989, 0.5928], ["N", 0.1722, 0.1666, 0.5928], ["N", 0.3359, 0.5001, 0.5936], ["N", 0.502, 0.8337, 0.5946], ["N", 0.5006, 0.3313, 0.5937], ["N", 0.6686, 0.6662, 0.5946], ["N", 0.8371, 0.9983, 0.5938], ["N", 0.6694, 0.1642, 0.5937], ["N", 0.836, 0.4967, 0.5923], ["N", 0.0009, 0.8303, 0.5942], ["N", 0.0049, 0.3325, 0.5942], ["Ga", 0.1678, 0.6664, 0.5512], ["Ga", 0.3343, 0.0004, 0.5511], ["Ga", 0.1677, 0.1668, 0.5511], ["Ga", 0.3336, 0.5003, 0.5514], ["Ga", 0.5001, 0.8335, 0.552], ["Ga", 0.4994, 0.3328, 0.5514], ["Ga", 0.667, 0.6671, 0.5518], ["Ga", 0.8336, 0.9995, 0.5516], ["Ga", 0.6667, 0.1659, 0.5513], ["Ga", 0.8338, 0.4997, 0.5507], ["Ga", 0.9999, 0.833, 0.5515], ["Ga", 0.0008, 0.3333, 0.5516], ["N", 0.0, 0.5, 0.5373], ["N", 0.1667, 0.8333, 0.5373], ["N", 0.0, 0.0, 0.5373], ["N", 0.1667, 0.3333, 0.5373], ["N", 0.3333, 0.6667, 0.5373], ["N", 0.3333, 0.1667, 0.5373], ["N", 0.5, 0.5, 0.5373], ["N", 0.6667, 0.8333, 0.5373], ["N", 0.5, 0.0, 0.5373], ["N", 0.6667, 0.3333, 0.5373], ["N", 0.8333, 0.6667, 0.5373], ["N", 0.8333, 0.1667, 0.5373], ["Ga", 0.0, 0.5, 0.495], ["Ga", 0.1667, 0.8333, 0.495], ["Ga", 0.0, 0.0, 0.495], ["Ga", 0.1667, 0.3333, 0.495], ["Ga", 0.3333, 0.6667, 0.495], ["Ga", 0.3333, 0.1667, 0.495], ["Ga", 0.5, 0.5, 0.495], ["Ga", 0.6667, 0.8333, 0.495], ["Ga", 0.5, 0.0, 0.495], ["Ga", 0.6667, 0.3333, 0.495], ["Ga", 0.8333, 0.6667, 0.495], ["Ga", 0.8333, 0.1667, 0.495], ["N", 0.1667, 0.6667, 0.4811], ["N", 0.3333, 1.0, 0.4811], ["N", 0.1667, 0.1667, 0.4811], ["N", 0.3333, 0.5, 0.4811], ["N", 0.5, 0.8333, 0.4811], ["N", 0.5, 0.3333, 0.4811], ["N", 0.6667, 0.6667, 0.4811], ["N", 0.8333, 1.0, 0.4811], ["N", 0.6667, 0.1667, 0.4811], ["N", 0.8333, 0.5, 0.4811], ["N", 0.0, 0.8333, 0.4811], ["N", 1.0, 0.3333, 0.4811], ["Ga", 0.1667, 0.6667, 0.4387], ["Ga", 0.3333, 1.0, 0.4387], ["Ga", 0.1667, 0.1667, 0.4387], ["Ga", 0.3333, 0.5, 0.4387], ["Ga", 0.5, 0.8333, 0.4387], ["Ga", 0.5, 0.3333, 0.4387], ["Ga", 0.6667, 0.6667, 0.4387], ["Ga", 0.8333, 1.0, 0.4387], ["Ga", 0.6667, 0.1667, 0.4387], ["Ga", 0.8333, 0.5, 0.4387], ["Ga", 0.0, 0.8333, 0.4387], ["Ga", 1.0, 0.3333, 0.4387], ["N", 0.0, 0.5, 0.4249], ["N", 0.1667, 0.8333, 0.4249], ["N", 0.0, 0.0, 0.4249], ["N", 0.1667, 0.3333, 0.4249], ["N", 0.3333, 0.6667, 0.4249], ["N", 0.3333, 0.1667, 0.4249], ["N", 0.5, 0.5, 0.4249], ["N", 0.6667, 0.8333, 0.4249], ["N", 0.5, 0.0, 0.4249], ["N", 0.6667, 0.3333, 0.4249], ["N", 0.8333, 0.6667, 0.4249], ["N", 0.8333, 0.1667, 0.4249], ["Ga", 0.0, 0.5, 0.3825], ["Ga", 0.1667, 0.8333, 0.3825], ["Ga", 0.0, 0.0, 0.3825], ["Ga", 0.1667, 0.3333, 0.3825], ["Ga", 0.3333, 0.6667, 0.3825], ["Ga", 0.3333, 0.1667, 0.3825], ["Ga", 0.5, 0.5, 0.3825], ["Ga", 0.6667, 0.8333, 0.3825], ["Ga", 0.5, 0.0, 0.3825], ["Ga", 0.6667, 0.3333, 0.3825], ["Ga", 0.8333, 0.6667, 0.3825], ["Ga", 0.8333, 0.1667, 0.3825], ["N", 0.1667, 0.6667, 0.3687], ["N", 0.3333, 1.0, 0.3687], ["N", 0.1667, 0.1667, 0.3687], ["N", 0.3333, 0.5, 0.3687], ["N", 0.5, 0.8333, 0.3687], ["N", 0.5, 0.3333, 0.3687], ["N", 0.6667, 0.6667, 0.3687], ["N", 0.8333, 1.0, 0.3687], ["N", 0.6667, 0.1667, 0.3687], ["N", 0.8333, 0.5, 0.3687], ["N", 0.0, 0.8333, 0.3687], ["N", 1.0, 0.3333, 0.3687], ["H", 0.3333, 1.0, 0.3466], ["H", 0.1667, 0.1667, 0.3466], ["H", 0.3333, 0.5, 0.3466], ["H", 0.5, 0.8333, 0.3466], ["H", 0.6667, 0.6667, 0.3466], ["H", 0.6667, 0.1667, 0.3466], ["H", 0.8333, 0.5, 0.3466], ["H", 0.0, 0.8333, 0.3466], ["H", 1.0, 0.3333, 0.3466], ["Ga", 0.9958, 0.4981, 0.999], ["Ga", 0.1584, 0.8303, 0.0002], ["Ga", 0.0014, 0.0029, 0.0004], ["Ga", 0.1611, 0.332, 0.9992], ["Ga", 0.3329, 0.6692, 0.0006], ["Ga", 0.333, 0.1715, 0.0017], ["Ga", 0.4971, 0.5036, 0.999], ["Ga", 0.6643, 0.8419, 0.9993], ["Ga", 0.4917, 0.0017, 0.0025], ["Ga", 0.6641, 0.3315, 0.999], ["Ga", 0.8251, 0.6666, 0.0006], ["Ga", 0.8296, 0.1722, 0.9989], ["N", 0.1631, 0.665, 0.0134], ["N", 0.3234, 0.9986, 0.0144], ["N", 0.1646, 0.1689, 0.0146], ["N", 0.3289, 0.4991, 0.0131], ["N", 0.4973, 0.8362, 0.0146], ["N", 0.5022, 0.3393, 0.0136], ["N", 0.6613, 0.673, 0.0137], ["N", 0.834, 0.0057, 0.0123], ["N", 0.6632, 0.1679, 0.0148], ["N", 0.8306, 0.5007, 0.013], ["N", 0.9939, 0.8331, 0.0144], ["N", 0.9963, 0.3336, 0.0137], ["Ga", 0.166, 0.6661, 0.0559], ["Ga", 0.3316, 0.9995, 0.0565], ["Ga", 0.1663, 0.1671, 0.0564], ["Ga", 0.3328, 0.4994, 0.0557], ["Ga", 0.4999, 0.8334, 0.0565], ["Ga", 0.5013, 0.3349, 0.0559], ["Ga", 0.6658, 0.6677, 0.0559], ["Ga", 0.8334, 0.001, 0.0555], ["Ga", 0.6669, 0.1675, 0.0564], ["Ga", 0.8331, 0.4998, 0.0556], ["Ga", 0.9992, 0.8333, 0.0563], ["Ga", 0.9996, 0.3332, 0.0558], ["N", 0.0, 0.5, 0.0701], ["N", 0.1667, 0.8333, 0.0701], ["N", 0.0, 0.0, 0.0701], ["N", 0.1667, 0.3333, 0.0701], ["N", 0.3333, 0.6667, 0.0701], ["N", 0.3333, 0.1667, 0.0701], ["N", 0.5, 0.5, 0.0701], ["N", 0.6667, 0.8333, 0.0701], ["N", 0.5, 0.0, 0.0701], ["N", 0.6667, 0.3333, 0.0701], ["N", 0.8333, 0.6667, 0.0701], ["N", 0.8333, 0.1667, 0.0701], ["Ga", 0.0, 0.5, 0.1125], ["Ga", 0.1667, 0.8333, 0.1125], ["Ga", 0.0, 0.0, 0.1125], ["Ga", 0.1667, 0.3333, 0.1125], ["Ga", 0.3333, 0.6667, 0.1125], ["Ga", 0.3333, 0.1667, 0.1125], ["Ga", 0.5, 0.5, 0.1125], ["Ga", 0.6667, 0.8333, 0.1125], ["Ga", 0.5, 0.0, 0.1125], ["Ga", 0.6667, 0.3333, 0.1125], ["Ga", 0.8333, 0.6667, 0.1125], ["Ga", 0.8333, 0.1667, 0.1125], ["N", 0.1667, 0.6667, 0.1263], ["N", 0.3333, 1.0, 0.1263], ["N", 0.1667, 0.1667, 0.1263], ["N", 0.3333, 0.5, 0.1263], ["N", 0.5, 0.8333, 0.1263], ["N", 0.5, 0.3333, 0.1263], ["N", 0.6667, 0.6667, 0.1263], ["N", 0.8333, 1.0, 0.1263], ["N", 0.6667, 0.1667, 0.1263], ["N", 0.8333, 0.5, 0.1263], ["N", 0.0, 0.8333, 0.1263], ["N", 1.0, 0.3333, 0.1263], ["Ga", 0.1667, 0.6667, 0.1687], ["Ga", 0.3333, 1.0, 0.1687], ["Ga", 0.1667, 0.1667, 0.1687], ["Ga", 0.3333, 0.5, 0.1687], ["Ga", 0.5, 0.8333, 0.1687], ["Ga", 0.5, 0.3333, 0.1687], ["Ga", 0.6667, 0.6667, 0.1687], ["Ga", 0.8333, 1.0, 0.1687], ["Ga", 0.6667, 0.1667, 0.1687], ["Ga", 0.8333, 0.5, 0.1687], ["Ga", 0.0, 0.8333, 0.1687], ["Ga", 1.0, 0.3333, 0.1687], ["N", 0.0, 0.5, 0.1825], ["N", 0.1667, 0.8333, 0.1825], ["N", 0.0, 0.0, 0.1825], ["N", 0.1667, 0.3333, 0.1825], ["N", 0.3333, 0.6667, 0.1825], ["N", 0.3333, 0.1667, 0.1825], ["N", 0.5, 0.5, 0.1825], ["N", 0.6667, 0.8333, 0.1825], ["N", 0.5, 0.0, 0.1825], ["N", 0.6667, 0.3333, 0.1825], ["N", 0.8333, 0.6667, 0.1825], ["N", 0.8333, 0.1667, 0.1825], ["Ga", 0.0, 0.5, 0.2249], ["Ga", 0.1667, 0.8333, 0.2249], ["Ga", 0.0, 0.0, 0.2249], ["Ga", 0.1667, 0.3333, 0.2249], ["Ga", 0.3333, 0.6667, 0.2249], ["Ga", 0.3333, 0.1667, 0.2249], ["Ga", 0.5, 0.5, 0.2249], ["Ga", 0.6667, 0.8333, 0.2249], ["Ga", 0.5, 0.0, 0.2249], ["Ga", 0.6667, 0.3333, 0.2249], ["Ga", 0.8333, 0.6667, 0.2249], ["Ga", 0.8333, 0.1667, 0.2249], ["N", 0.1667, 0.6667, 0.2388], ["N", 0.3333, 1.0, 0.2388], ["N", 0.1667, 0.1667, 0.2388], ["N", 0.3333, 0.5, 0.2388], ["N", 0.5, 0.8333, 0.2388], ["N", 0.5, 0.3333, 0.2388], ["N", 0.6667, 0.6667, 0.2388], ["N", 0.8333, 1.0, 0.2388], ["N", 0.6667, 0.1667, 0.2388], ["N", 0.8333, 0.5, 0.2388], ["N", 0.0, 0.8333, 0.2388], ["N", 1.0, 0.3333, 0.2388], ["H", 0.3333, 1.0, 0.2608], ["H", 0.1667, 0.1667, 0.2608], ["H", 0.3333, 0.5, 0.2608], ["H", 0.5, 0.8333, 0.2608], ["H", 0.6667, 0.6667, 0.2608], ["H", 0.6667, 0.1667, 0.2608], ["H", 0.8333, 0.5, 0.2608], ["H", 0.0, 0.8333, 0.2608], ["H", 1.0, 0.3333, 0.2608], ["O", 0.7779, 0.5387, 0.7959], ["Sc", 0.5159, 0.8347, 0.678], ["Al", 0.8844, 0.529, 0.6716], ["O", 0.3464, 0.6573, 0.649], ["Al", 0.0446, 0.8351, 0.7017], ["Al", 0.1802, 0.1481, 0.9436], ["O", 0.3117, 0.2836, 0.6955], ["O", 0.5646, 0.2054, 0.7038], ["O", 0.2887, 0.0472, 0.8091], ["Al", 0.1021, 0.346, 0.9254], ["Sc", 0.6014, 0.9825, 0.8746], ["O", 0.0485, 0.6093, 0.8073], ["O", 0.6456, 0.8771, 0.959], ["O", 0.8403, 0.1705, 0.6475], ["O", 0.4971, 0.0353, 0.8475], ["O", 0.9693, 0.8103, 0.9101], ["O", 0.5311, 0.8444, 0.7391], ["O", 0.4984, 0.4855, 0.6478], ["O", 0.6951, 0.4536, 0.8589], ["Sc", 0.1808, 0.9701, 0.7715], ["Al", 0.3226, 0.9994, 0.8442], ["O", 0.2408, 0.8118, 0.8424], ["Sc", 0.1571, 0.6248, 0.8714], ["Al", 0.1817, 0.1495, 0.6694], ["O", 0.3385, 0.1909, 0.9624], ["O", 0.2054, 0.4714, 0.7957], ["O", 0.861, 0.3661, 0.6899], ["Sc", 0.5096, 0.6963, 0.9385], ["Sc", 0.2486, 0.4188, 0.8364], ["O", 0.7771, 0.1424, 0.8559], ["Sc", 0.519, 0.6531, 0.8702], ["O", 0.0923, 0.251, 0.8583], ["O", 0.1681, 0.9795, 0.864], ["O", 0.1843, 0.5193, 0.9111], ["Al", 0.5233, 0.3675, 0.8724], ["O", 0.2048, 0.1365, 0.7502], ["Sc", 0.855, 0.4723, 0.8307], ["O", 0.1141, 0.7895, 0.9611], ["O", 0.4912, 0.0214, 0.9633], ["O", 0.8169, 0.6797, 0.9608], ["Al", 0.8491, 0.8327, 0.7328], ["O", 0.1855, 0.3266, 0.6478], ["Sc", 0.0157, 0.3272, 0.6682], ["Sc", 0.3454, 0.4746, 0.6784], ["Al", 0.1426, 0.8932, 0.8975], ["O", 0.8121, 0.4389, 0.7459], ["O", 0.9696, 0.6691, 0.8561], ["Al", 0.941, 0.2692, 0.8702], ["O", 0.5188, 0.7795, 0.9006], ["O", 0.4989, 0.0192, 0.649], ["O", 0.0317, 0.1637, 0.6905], ["O", 0.8043, 0.3186, 0.8013], ["O", 0.6439, 0.6107, 0.9008], ["O", 0.2453, 0.0529, 0.9169], ["O", 0.5161, 0.5341, 0.9593], ["Sc", 0.8522, 0.9873, 0.6709], ["Sc", 0.7332, 0.0503, 0.7405], ["O", 0.032, 0.993, 0.9601], ["Al", 0.6874, 0.3715, 0.779], ["O", 0.3995, 0.4299, 0.8674], ["O", 0.1548, 0.4814, 0.6948], ["O", 0.5127, 0.3162, 0.9092], ["Al", 0.3188, 0.9749, 0.665], ["Al", 0.4466, 0.9057, 0.7631], ["O", 0.3152, 0.6176, 0.8512], ["O", 0.7169, 0.4964, 0.6932], ["O", 0.7001, 0.0225, 0.6958], ["Al", 0.527, 0.6787, 0.7343], ["Sc", 0.0586, 0.1756, 0.7332], ["O", 0.3453, 0.8515, 0.6885], ["O", 0.1997, 0.9964, 0.6922], ["Al", 0.3987, 0.2276, 0.8139], ["O", 0.3978, 0.2087, 0.8532], ["Al", 0.0779, 0.7635, 0.8271], ["O", 0.5742, 0.8302, 0.8448], ["Al", 0.6431, 0.4779, 0.6592], ["Al", 0.431, 0.7322, 0.8218], ["O", 0.6635, 0.3346, 0.6462], ["Al", 0.8405, 0.3521, 0.9375], ["Sc", 0.6448, 0.4852, 0.9361], ["O", 0.4699, 0.6026, 0.8122], ["O", 0.5956, 0.0745, 0.9132], ["Sc", 0.1943, 0.672, 0.6721], ["O", 0.0196, 0.6674, 0.6926], ["O", 0.8968, 0.8579, 0.6955], ["O", 0.0995, 0.6077, 0.7533], ["O", 0.1408, 0.2933, 0.9602], ["O", 0.5489, 0.329, 0.7496], ["O", 0.0031, 0.8177, 0.7405], ["O", 0.3933, 0.528, 0.7495], ["Al", 0.18, 0.6078, 0.7856], ["O", 0.9968, 0.4744, 0.9586], ["O", 0.6706, 0.333, 0.9583], ["Sc", 0.1693, 0.6528, 0.9393], ["O", 0.3111, 0.126, 0.6472], ["O", 0.8128, 0.6096, 0.6461], ["O", 0.3408, 0.68, 0.9605], ["O", 0.487, 0.6569, 0.6966], ["O", 0.3529, 0.7673, 0.7904], ["O", 0.3461, 0.9816, 0.751], ["Sc", 0.6567, 0.1401, 0.8161], ["Sc", 0.8267, 0.6166, 0.8873], ["O", 0.9309, 0.2518, 0.7398], ["O", 0.0308, 0.8248, 0.7972], ["Sc", 0.6738, 0.1785, 0.672], ["O", 0.8237, 0.4853, 0.9165], ["O", 0.6905, 0.703, 0.7424], ["O", 0.1925, 0.7671, 0.9031], ["O", 0.8809, 0.9978, 0.7442], ["O", 0.7963, 0.1807, 0.9592], ["O", 0.9975, 0.4382, 0.8566], ["Sc", 0.9887, 0.4438, 0.7274], ["Al", 0.6704, 0.3734, 0.7208], ["O", 0.1922, 0.8263, 0.645], ["Sc", 0.9416, 0.6461, 0.771], ["Sc", 0.4539, 0.1425, 0.9328], ["Al", 0.3713, 0.4839, 0.7849], ["O", 0.0236, 0.0276, 0.6465], ["O", 0.6131, 0.0399, 0.7769], ["Sc", 0.3774, 0.1766, 0.7259], ["Sc", 0.216, 0.1814, 0.8762], ["Al", 0.976, 0.8162, 0.9479], ["O", 0.9309, 0.2889, 0.9101], ["Al", 0.6404, 0.031, 0.9465], ["O", 0.0098, 0.5076, 0.6469], ["O", 0.6742, 0.8582, 0.6484], ["O", 0.1534, 0.2257, 0.9123], ["O", 0.5601, 0.2564, 0.8043], ["O", 0.3285, 0.3304, 0.8051]]}, "definitions": "The barrier for holes is the channel's valence edge less the insulator's, and that for electrons is the insulator's conduction edge less the channel's. By our own rule, the glass's valence edge passes over one filled level for every 20 anions, which in oxides usually puts it 0.2 to 0.7 eV under the highest, and with nitrogen can put it further. Its conduction edge passes over up to as many empty levels that are spread over fewer than ten atoms.", "run_times": ["r²SCAN and HSE06 on the channel's crystal (4 atoms): 11 s on 16 vCPUs (Intel Xeon).", "melt, quench and vibrations of the glass with PET-MAD, 6 runs (115 atoms): 2,733 to 3,621 s each on 4 vCPUs (AMD EPYC).", "r²SCAN relaxation of the glass in the DFT code, 6 runs (115 atoms): 91 to 997 s each on 16 vCPUs (AMD EPYC, Intel Xeon).", "levels of the glass in the DFT code, once with HSE06 and twice with dielectric-dependent PBE0, 6 runs (115 atoms): 231 to 349 s each on 16 vCPUs (AMD EPYC, Intel Xeon).", "melt and quench of the insulator on the channel with PET-MAD, 10 runs (297 atoms): 709 to 1,213 s each on 16 vCPUs (AMD EPYC, Intel Xeon).", "r²SCAN relaxation of the stack in the DFT code, 10 runs (387 atoms): 383 to 1,516 s each on 16 vCPUs (AMD EPYC, Intel Xeon)."]}